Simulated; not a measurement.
{"formula": "NaAuNpSe3", "space_group": "Cmcm", "property": "electric field gradients and quadrupole couplings", "method": {"name": "r²SCAN+rVV10", "program": "dft", "known_error": "These runs use the DFT code's usual PAW data, as the ground state did."}, "notes": ["The gradients are for atoms at rest. Vzz is the tensor's principal value of largest size. A coupling is the size of eQVzz/h, for the isotope's tabulated quadrupole moment Q (Stone, IAEA, INDC(NDS)-0833, 2021). A site's number counts its element's sites in the structure's order.", "Spin–orbit coupling is left out, which can move the gradients at and beside Au and Np. In our tests it moved some heavy elements' by next to nothing, and Bi's in Bi₂Se₃ by over half.", "The gradients are those of the magnetic state, whose order, uneven filling of the orbitals or slight distortion can give a site a gradient or an asymmetry that the structure's symmetry forbids. Where it makes a site's atoms differ, the largest is given. An NQR line leaves out the hyperfine field of that order, which would split it.", "The remaining notes are on the crystal's structure and ground state.", "A partly filled 5f shell has several states in r²SCAN, and a calculation can end in one that is up to 0.1 eV per atom above the lowest, with another gap and another ranking of the magnetic orders.", "The ground state's moments on neptunium are the spins alone, without the orbital moments that spin–orbit coupling brings. The real moments on neptunium, and their order, may be quite different, or they may vanish.", "r²SCAN puts the filled 5f levels of neptunium too high and the empty ones too low, so the real gap may be much wider than r²SCAN's.", "r²SCAN+rVV10 can choose the wrong magnetic order, or give one to a crystal that really has none."], "caution": "Some of these results are doubtful; see the notes after them.", "structure": {"cell": {"a": 4.099, "b": 13.528, "c": 10.641}, "sites": [["Na", "4c", 0, 0.2404, 0.25], ["Au", "4c", 0, 0.5365, 0.25], ["Np", "4a", 0, 0, 0], ["Se", "4c", 0, 0.9126, 0.25], ["Se", "8f", 0, 0.3587, 0.5516]], "relaxed_in": "r²SCAN+rVV10", "starting_structure": "a calculated one from the Open Quantum Materials Database"}, "values": {"sites": {"Na": {"Vzz_1e21_V_per_m2": 0.21, "asymmetry": 0.85, "isotope": "23Na", "quadrupole_coupling_size_MHz": 0.537, "highest_NQR_line_MHz": 0.299}, "Au": {"Vzz_1e21_V_per_m2": -10.3, "asymmetry": 0.33, "Vzz_axis": "along c", "isotope": "197Au", "quadrupole_coupling_size_MHz": 137, "highest_NQR_line_MHz": 69.6}, "Np": {"Vzz_1e21_V_per_m2": null}, "Se1": {"Vzz_1e21_V_per_m2": -12.0, "asymmetry": 0.87}, "Se2": {"Vzz_1e21_V_per_m2": 20.3, "asymmetry": 0.05}}}, "ground_state": {"method": "r²SCAN+rVV10", "program": "dft", "energy_above_hull_meV_per_atom": null, "magnetic_order": "ferromagnetic", "kind_of_order_is_decided_in_this_method": null}, "notes_on_the_results": {"notes": ["In 10²¹ V/m², Vzz comes out as +12.6 (asymmetry 0.45) at Np. That isn't given as a value, since the f shell may be partly filled, and this calculation can't be relied on for which of its orbitals are filled.", "By Löwdin's projections in the DFT code, Au's d orbitals hold 9.66 electrons, and dxy + dx²−y² − (dxz + dyz)/2 − dz² is +0.07, with z along the axis of Vzz. These counts move charge from anions to cations, so they compare only between sites with like neighbours, and to about 0.03 electron. A positive imbalance makes Vzz more positive, but uneven p orbitals, which aren't counted, often outweigh it.", "The gradient at Au is less sure than the known error says. Those of linear gold(I) were 11 to 38% too small, and those of square-planar gold(III) up to 1.9 mm/s off, most of all where the measured one is near zero.", "Where the asymmetry is near 1, Vzz's sign and axis say little.", "The remaining notes are on the crystal's structure and ground state.", "The magnetic order is undecided, since the states that were compared may fill their orbitals differently.", "We don't give the energy above the hull and a verdict on whether the magnetic order is decided, which are in doubt."]}, "run_times": {"this_property": ["r²SCAN+rVV10 single point with electric field gradients (12 atoms, 144 k-points, spin-polarised): 2.2 min on 4 vCPUs (Intel Xeon).", "r²SCAN+rVV10 single point (12 atoms, 144 k-points, spin-polarised): 4.5 min on 16 vCPUs (Intel Xeon).", "Together these used 82 vCPU-minutes."]}}